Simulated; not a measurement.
{"formula": "Ba2Sr6Pd", "space_group": "Fm-3m", "property": "electron–phonon coupling and superconductivity", "method": {"name": "An attempt at harmonic phonons and their coupling to the electrons by linear response in r²SCAN, without spin–orbit coupling, and then at the isotropic Eliashberg equations, with an assumed μ* of 0.13, the conventional value (arXiv:cond-mat/9604124), which we take at the phonons' root mean square energy", "program": "dft", "known_error": "In our tests on 39 superconductors it gave 0.3 to 5.5 times the measured transition temperature, and typically 1.3 times, on 20 its λ was typically 1.5 times the value inferred from experiment, and a few metals that hardly superconduct, or don't, got transitions of up to 12 K."}, "notes": ["The DFT code relaxed the crystal again in r²SCAN, where its volume is the same. Linear response gave its harmonic phonons and their coupling to the electrons, on a mesh that stands for a supercell 12 Å wide. The electrons' smearing of 0.4 eV, with which the phonons were calculated, can hide a weak charge-density wave. For the sums over the Fermi surface, the phonons and their coupling were interpolated onto a much denser mesh."], "caution": "Some of these results are doubtful; see the notes after them.", "structure": {"cell": {"a": 12.393}, "sites": [["Ba", "8c", 0.25, 0.25, 0.25], ["Sr", "24e", 0.2448, 0, 0], ["Pd", "4a", 0, 0, 0]], "relaxed_in": "r²SCAN", "starting_structure": "a calculated one from the Alexandria database"}, "values": {"electron_phonon_coupling_lambda": null, "superconducting_temperature_K": null}, "ground_state": {"method": "r²SCAN", "program": "dft", "energy_above_hull_meV_per_atom": 4, "magnetic_order": "ferromagnetic", "kind_of_order_is_decided_in_this_method": false}, "notes_on_the_results": {"notes": ["No value is given. The ground state has moments, which a run in PBEsol didn't keep, and this calculation is of the crystal without them.", "It is a semimetal or a poor metal, with a plasma energy of 1.5 eV in r²SCAN, whose few carriers depend too much on the functional and the mesh. The run's numbers follow all the same. They may be far off.", "Coupling: λ = 0.10, with 0.56 states per eV per atom at r²SCAN's Fermi level. The density of states is averaged over much less than 0.1 eV, and a mean over that range differs from it. The phonons that couple have a logarithmic mean of 6.3 meV and a root mean square of 8.1 meV, so λ⟨ω²⟩ = 6 meV². That product goes inversely as the mass of the atoms that move, so it weighs light atoms most, and compares the strength of scattering only between crystals of like masses. The highest phonon is 15.0 meV.", "Phonons under 6.2 meV give half of λ. By wavevector, the 41% of the zone that couples most strongly gives half. The three lowest of the 27 branches give 27%. By the atoms that move, Ba gives 0.03, Sr gives 0.05 and Pd gives 0.01.", "Transition: the isotropic Eliashberg equations give none down to 0.1 K with an assumed repulsion of μ* = 0.13, or even 0.10.", "The coupling makes the electrons 1 + λ = 1.10 times as heavy, and with that their heat capacity over the temperature is γ = 12.95 mJ/(mol K²) per formula unit. The bands alone give a plasma energy of E = 1.5 eV and a Fermi speed of v = 0.28 × 10⁶ m/s, in the mean over directions. With no isotropic transition, no gap, penetration depth or coherence length is given.", "With an eighth of the points on the mesh for the Fermi surface, λ comes out 5% lower. The density of states on the mesh for the Fermi surface is 3% below the converged one, so λ is probably about as much too low. The figure that is given for the states at the Fermi level is the converged one, and not the mesh's. The phonons' own mesh wasn't refined. At q = (0.5, 0.5, 0.5) in the reciprocal axes of the cell that is given, where a distortion would double the primitive cell, the phonons are merely interpolated, so an instability there could be missed.", "The remaining notes are on the crystal's structure and ground state.", "The magnetic order is undecided, since no order with opposed spins was tried. DFT often gives a metal weak moments that the real one lacks, so this one's may not be real."]}, "run_times": {"this_property": ["r²SCAN single point (9 atoms, 3×3×3 k-mesh): 13 s on 4 vCPUs (Intel Xeon).", "r²SCAN relaxation (9 atoms, 5×5×5 k-mesh, 3 steps): 29 s on 4 vCPUs (Intel Xeon).", "r²SCAN relaxation (9 atoms, 6×6×6 k-mesh, 2 steps): 7 s on 16 vCPUs (Intel Xeon).", "r²SCAN DFPT electron–phonon coupling with its ground state, Boltzmann resistivity and Eliashberg equations (9 atoms, 108 k-points, 4-point q-mesh, 2,048-point fine k- and q-mesh): 24 min on 32 vCPUs (AMD EPYC).", "Together these used 13 vCPU-hours."]}}